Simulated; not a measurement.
{"material": "amorphous In₇₇Ga₂₃ oxide", "family": "amorphous oxide semiconductors", "design": {"base": "In", "second": "Ga", "second_percent": 23, "third": null, "third_percent": 0, "fourth": null, "fourth_percent": 0}, "nominal_atomic_percent": {"Ga": 9.2, "In": 30.8, "O": 60.0}, "method": "The learned potential PET-MAD-S 1.6 cooled 6 melts of about 100 atoms (starting temperature 3300 to 4200 K) at 72 to 240 K/ps, with its pressure corrected to DFT's, to 45% of their starting temperature, and then to 300 K in a few ps. r²SCAN+rVV10 then relaxed each glass's atoms and volume at 0 K. Springs kept the hot anions from pairing. So fast a quench leaves more disorder than a real glass has, and the composition may really crystallise or unmix. VASP then calculated the cells in r²SCAN+rVV10 at one k-point, without spin. A cell counts as relaxed if no force is over 0.15 eV/Å. A learned potential proposes how the ions follow a strain or a field, and directions in which it slides are pinned. That can leave one cell's modulus a fifth too high. The moduli are Voigt's averages, an upper bound. Neighbours are counted within 1.32 times the cation's usual distance to its three nearest anions, and their means are over the cations. The mean bond length averages each kind of bond's median. The formation energy is from the elements' crystals and molecules, whose runs had their own cutoff and k-meshes, with no correction. The electrons' responses are plain r²SCAN's. ε∞ is from our DFT code, by perturbation theory on a 3×3×3 mesh, with the cells as VASP had relaxed them. The ions' part of κ is VASP's, with Born charges from a finite field at one k-point. The spectrum is VASP's, of independent electrons on a 3×3×3 mesh, with the empty bands raised by HSE06's shift. Tauc's line is fitted where α is 30,000 to 200,000 per cm, and no gap is given where it ends well below the cells' lowest transitions. The index is at 633 nm, from our DFT code's ε∞, with that spectrum's dispersion.", "check_against_measurements": {"summary": "Against measurements on dense films and bulk glasses of oxides and oxynitrides, this method's mean error, and its root-mean-square error in a change, were: density 1% low and 5% (45 cases); Young's modulus 18% low and 21% (29 cases); index 1% high and 3% (34 cases); dielectric constant κ 3% low and 37% (76 cases); Tauc gap 13% low and 23% (31 cases, and 1 with no value). Over amorphous materials of all sorts, they were 1% high and 2% for 50 bond lengths, and 1% high and 13% for 53 coordination numbers. No formation energy or thermal conductivity was compared. Those cases had ε∞ from VASP's finite field at one k-point, so the index and κ with our DFT code's ε∞ haven't been compared with measurements.", "properties": {"density": {"bar": "met", "least_change_taken_as_resolved": "12%"}, "Young's modulus": {"bar": "missed, with an error in a change of 21% (23% among films), against a bar of 11% and 64% for predicting no change", "least_change_taken_as_resolved": "26%"}, "refractive index": {"bar": "missed, with an error in a change of 4.1% among films, against a bar of 3.5% and 19% for predicting no change", "least_change_taken_as_resolved": "7%"}, "dielectric constant κ": {"bar": "missed, with an error in a change of 37% (45% among films), against a bar of 15% and 90% for predicting no change", "least_change_taken_as_resolved": "57%"}, "mean bond length": {"bar": "missed, with an error in a change of 2.7% among films, against a bar of 2% and 22% for predicting no change", "least_change_taken_as_resolved": "4%"}, "mean coordination number": {"bar": "missed, with an error in a change of 13% (15% among films), against a bar of 10% and 69% for predicting no change", "least_change_taken_as_resolved": "17%"}}}, "density_g_per_cm3": {"mean": 6.605, "standard_error": 0.052, "cells": 6}, "youngs_modulus_gpa": {"mean": 107.408, "standard_error": 4.287, "cells": 6}, "refractive_index": {"mean": 2.161, "standard_error": 0.011, "cells": 4}, "static_dielectric_constant": {"mean": 16.36, "standard_error": 0.529, "cells": 4}, "mean_coordination": {"mean": 5.45, "standard_error": 0.059, "cells": 6}, "mean_bond_length_angstrom": {"mean": 2.113, "standard_error": 0.004, "cells": 6}, "formation_energy_ev_per_atom": {"mean": -1.827, "standard_error": 0.008, "cells": 6}, "reuss_lower_bound_on_youngs_modulus_gpa": 94.158, "neighbours": {"Ga": {"O": {"number": 4.691, "median_distance_angstrom": 1.908}}, "In": {"O": {"number": 5.676, "median_distance_angstrom": 2.163}}, "O": {"Ga": {"number": 0.717, "median_distance_angstrom": 1.908}, "In": {"number": 2.917, "median_distance_angstrom": 2.163}}}, "notes_on_the_results": {"remarks": ["1 of the 6 melts showed Bragg peaks at first, and ended amorphous only when cooled again, faster.", "HSE06's highest filled and lowest empty levels at Γ, which may be a defect's, lie 2.25, 2.21, 2.16, 2.31 eV apart in the cells. It puts the six levels on each side of the gap 1.08 eV further apart, on average, than r²SCAN does.", "No Tauc gap is given, since the fitted line ends below the cells' lowest transitions.", "The cells' own indices are 2.141, 2.160, 2.190, 2.152, and those cells' mean density is 6.577 g/cm³."]}, "run_times": ["r²SCAN response to a field in our DFT code, 4 runs (100 atoms): 26 to 28 s each on one H100."]}